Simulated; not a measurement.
{"step": "Al(N(CH3)2)3* → Al(N(CH3)2)2* + N(CH3)2*", "face": "RhAl(110)", "about": "Part of a network of reactions for the thermal atomic layer deposition of RhAl on itself. The slab was cut from the crystal at rev-vdW-DF2's lattice (a = 2.990 Å), and is 6.4 Å thick, with its lowest 50% of atoms held and Al and Rh outermost. In rev-vdW-DF2 it had the lowest surface energy of 8 endings of 5 low-index faces that aren't polar, each in its smallest cell, at chemical potentials midway between those of the film's equilibria with its two neighbouring solids. In rev-vdW-DF2's tests of this slab with Cl, CO and an adatom, a finer k-mesh than the energies' moved an energy of adsorption by up to 0.04 eV (2.3%), a wider cell (where the site was the same) by 0.009 eV (0.5%), and more held layers by 0.06 eV (3.7%), where the percentages are of those energies' mean size.", "method": "Plane-wave PAW DFT in our DFT code. rev-vdW-DF2 made the structures and vibrations, from starts that learned potentials proposed, and r²SCAN+rVV10, optB88-vdW and RPBE are single points on those structures. optB88-vdW is close kin to rev-vdW-DF2, so their agreement shows little, and RPBE has no dispersion, so it binds large fragments too weakly. A star marks what is adsorbed. Each fragment is alone in its cell on a clean face, where a film that grows is crowded and rough. Energies are electronic, with no zero-point energy unless they say so. The slab is Al56Rh56, with its lowest 56 atoms held, in a cell of 1.77 nm² by 25 Å, with a dipole correction. Its k-mesh is 2×2 shifted for structures and 2×2 shifted for energies, which are extrapolated from a Gaussian smearing of 0.2 eV. Each energy had a search for lower electronic states. rev-vdW-DF2's also tested for a magnet, and the other methods have spin only where it found one. Wavenumbers are with the slab held still, so by the reduced mass the stretch of a bond to one of its atoms is too low, by up to about half where that atom is much the lighter. Reactants and products are each at their lowest found, and apart, from runs that aren't among those timed here. For a metal complex that any cycle doses, a whole silane, H2, O2, O3 and N2O, that is only among the forms in which it lands from the gas. Free molecules and solids were relaxed in rev-vdW-DF2 too, in cells and meshes of their own, and each method has one cutoff for them and the slab. Atoms count as bonded within 1.22 times the sum of their covalent radii plus 0.1 Å, and hollows of different stacking aren't told apart.", "search": "The learned potential PET-MAD began 18 scans and 40 guesses with the bonds half made, and refined the lowest, which it also tried at 24 other places. Another learned potential climbed from 32 copies of the lowest tops. DFT tried 4 of the lowest paths, and a lower one may exist. Moves between sites and conformers are taken to be faster than the step. One calculator jumped between all these structures, which is the likely cause of any warning on its trajectory's energy.", "known_errors": ["Against 15 barriers of small molecules on Ru, Rh, Ir and NiAl, derived from measurements (three are those of functionals that match molecular beams, one of them RPBE), the mean absolute error was 0.41 eV (46% of the mean size) in rev-vdW-DF2, 0.50 (55%) in r²SCAN+rVV10, 0.35 (39%) in optB88-vdW and 0.16 (18%) in RPBE. On average rev-vdW-DF2 put the 7 from the gas 0.56 eV (77%) too low, the 5 splittings on the surface 0.29 eV (31%) too low and the 3 recombinations 0.28 eV (22%) too high. In rev-vdW-DF2, 29 differences between them of over 0.2 eV (0.87 on average) were 58% off, and 86% had the right sign. So rev-vdW-DF2 missed our pass mark (0.2 eV and 25%, with differences under 50% off and 85% right in sign). RPBE met it. Trends between faces are barely tested. No measured case had a halogen, a precursor or a large ligand, or was on Mo or a silicide.", "In all 26 whole reactions that were checked against tabulated enthalpies (of metal halides, carbonyls and RuO₄), all four methods put the way from the gaseous precursor to the film too far uphill, by a mean 1.6 to 1.9 eV a molecule (47% to 57% of the mean size). Their spread doesn't show this error, and how it's shared among the steps is unknown.", "A random 162 steps were searched again on PET-MAD alone, about three times as hard and from another seed. In rev-vdW-DF2 its top was over 0.1 eV lower (about 14% of a typical barrier) in 24, and that much higher in 11. Only 10 of the lower ones were converged saddles that lead to the products, and those were at most 0.5 eV lower.", "As a test of the program alone, VASP made r²SCAN+rVV10 single points on the same structures for 1099 steps of smaller fragments without spin. Its barriers differed from our DFT code's by a mean 0.004 eV (0.6% of their mean size), and by at most 0.03."], "outcome": "The top is a saddle that was converged on DFT's forces, with a negative curvature along its mode. DFT relaxations from its two sides gave the structures before and after it. Those could stop at 0.05 eV/Å, so either may be a shelf and no true minimum.", "top_above_the_reactants_eV": {"rev-vdW-DF2": 0.59, "r²SCAN+rVV10": 0.61, "optB88-vdW": 0.61, "RPBE": 0.45, "range": "0.16 eV, 28% of their mean size (0.02 eV without RPBE)"}, "top_above_the_free_molecule_eV": {"rev-vdW-DF2": -2.1, "r²SCAN+rVV10": -2.29, "optB88-vdW": -2.24, "RPBE": -0.38, "range": "1.91 eV, 109% of their mean size (0.19 eV without RPBE)", "signs": "agree"}, "reaction_energy_eV": {"rev-vdW-DF2": -0.05, "r²SCAN+rVV10": -0.08, "optB88-vdW": 0.08, "RPBE": 0.06, "range": "0.16 eV, of values near zero (0.16 eV without RPBE)", "signs": "differ"}, "rates": {"about": "By transition-state theory, at kT/h over the highest in free energy of the top and the two sides, with no tunnelling, diffusion or count of equivalent paths. Where two fragments meet, a constant is per site, and is to be multiplied by both coverages. The adsorbate's atoms vibrate harmonically on a rigid slab, with imaginary modes and those under 50 cm⁻¹ raised to that, which understates the entropy of what is loosely bound.", "°C": [200, 300, 400], "forward": {"rev-vdW-DF2_zero_point_change_to_the_top_eV": -0.02, "rev-vdW-DF2_prefactor_over_the_top_at_300_°C_per_s": "1.4e+13", "log10_rate_constant_per_s": {"rev-vdW-DF2": [7.1, 8.2, 8.9], "r²SCAN+rVV10": [6.8, 8.0, 8.8], "optB88-vdW": [6.8, 7.9, 8.8], "RPBE": [8.5, 9.4, 10.0], "range": [1.7, 1.5, 1.2], "range_without_RPBE": [0.3, 0.3, 0.1]}}, "backward": {"rev-vdW-DF2_zero_point_change_to_the_top_eV": -0.02, "rev-vdW-DF2_prefactor_over_the_top_at_300_°C_per_s": "3.4e+13", "log10_rate_constant_per_s": {"rev-vdW-DF2": [6.9, 8.1, 9.0], "r²SCAN+rVV10": [6.4, 7.7, 8.6], "optB88-vdW": [8.1, 9.0, 9.7], "RPBE": [9.5, 10.3, 10.8], "range": [3.1, 2.6, 2.2], "range_without_RPBE": [1.7, 1.3, 1.1]}}, "from_the_gas": {"about": "Of an ideal gas that is trapped at every collision, and then either leaves or takes this step, on 15 sites a nm².", "collisions_per_site_and_s_at_10_Pa": [6400.0, 5800.0, 5400.0], "log10_chance_per_collision": {"rev-vdW-DF2": [0.0, 0.0, 0.0], "r²SCAN+rVV10": [0.0, 0.0, 0.0], "optB88-vdW": [0.0, 0.0, 0.0], "RPBE": [-2.3, -2.8, -3.2], "range": [2.3, 2.8, 3.2], "range_without_RPBE": [0.0, 0.0, 0.0]}}}, "in_rev-vdW-DF2": {"apart": {"Al(N(CH3)2)3*": "Al to 2 Al and 1 Rh; N to 1 Al (×2)", "Al(N(CH3)2)2*": "Al to 2 Al and 2 Rh; N to 1 Al (×2)", "N(CH3)2*": "N to 1 Al and 1 Rh"}, "along_the_path": {"before": {"eV_against_the_top_on_the_structures_mesh": -0.59, "parting_Al1–N6_Å": 2.01, "bonded": "Al to 2 Al and 1 Rh; N to 1 Al (×2)"}, "top": {"eV_against_the_top_on_the_structures_mesh": 0.0, "parting_Al1–N6_Å": 3.06, "bonded": "Al to 1 Al and 1 Rh; N to 1 Al (×2)"}, "after": {"eV_against_the_top_on_the_structures_mesh": -0.4, "parting_Al1–N6_Å": 4.06, "bonded": "Al to 1 Al and 1 Rh; N to 1 Al and 1 Rh; N to 1 Al"}}, "at_the_top": {"bonds_to_the_slab_Å": {"Al1–Rh(s)": [2.37], "Al1–Al(s)": [2.88], "N6–Al(s)": [1.89], "N15–Al(s)": [2.08]}, "own_bonds_Å": {"C2–N6": 1.46, "N6–C7": 1.46, "Al1–N15": 1.95, "C11–N15": 1.48, "N15–C16": 1.48, "Al1–N24": 1.8, "C20–N24": 1.45, "N24–C25": 1.45}, "bader_charge_e": -0.21, "bader_charges_e": {"Al1": 2.13, "C2": 0.33, "N6": -1.31, "C7": 0.32, "C11": 0.29, "N15": -1.48, "C16": 0.29, "C20": 0.36, "N24": -1.41, "C25": 0.34}, "work_function_eV": {"clean": 5.02, "with_it": 4.32}, "d_band_centre_of_the_bonded_atoms_when_clean_eV": -1.62, "largest_move_of_a_slab_atom_Å": 0.4, "wavenumbers_cm-1": "115i 39 65 70 83 88 98 107 120 170 183 189 201 205 222 230 243 250 252 255 269 292 299 315 358 382 440 487 506 639 880 920 972 1020 1027 1051 1057 1074 1078 1092 1101 1122 1127 1135 1154 1204 1210 1252 1377 1379 1391 1397 1399 1403 1409 1414 1417 1419 1424 1427 1431 1436 1446 1448 1453 1467 2845 2851 2856 2865 2875 2876 2890 2898 2900 2916 2933 2935 2941 2948 2961 2964 2984 2997", "structure_Å": "Al1 0.00 0.00 2.16; C2 3.58 -0.52 3.08; H3 3.87 0.39 2.53; H4 3.04 -0.21 4.00; H5 4.50 -1.04 3.40; N6 2.74 -1.37 2.25; C7 2.37 -2.57 2.99; H8 3.26 -3.17 3.27; H9 1.72 -3.22 2.38; H10 1.83 -2.31 3.92; C11 1.38 2.47 2.97; H12 1.47 2.24 4.04; H13 1.42 3.57 2.85; H14 2.25 2.04 2.44; N15 0.12 1.94 2.41; C16 -1.03 2.53 3.13; H17 -1.03 3.62 2.99; H18 -0.97 2.31 4.21; H19 -1.97 2.13 2.74; C20 -0.23 -0.38 5.01; H21 0.34 0.56 5.00; H22 -1.16 -0.21 5.59; H23 0.37 -1.12 5.57; N24 -0.52 -0.84 3.66; C25 -1.21 -2.11 3.67; H26 -1.47 -2.43 2.64; H27 -0.61 -2.92 4.13; H28 -2.16 -2.05 4.23; Al(s) 0.00 2.24 0.35; Rh(s) 0.01 -0.39 -0.17; Al(s) 2.42 -1.19 0.40"}}, "notes": ["Whatever has over nine atoms other than H is in a wider cell than the rest. Each energy is taken against its own cell's clean slab."], "run_times": ["a search for a fragment's poses with the learned potential PET-MAD (140 atoms): 3,825 s on 16 vCPUs (AMD EPYC).", "a search for a step's saddles with the learned potential PET-MAD (140 atoms): 1,066 s on 16 vCPUs (AMD EPYC).", "rev-vdW-DF2 search for a saddle and its ends in our DFT code, with the learned potential PET-MAD choosing the steps, 2 runs (140 atoms): 627 to 2,158 s each on 16 vCPUs (AMD EPYC, Intel Xeon).", "rev-vdW-DF2 relaxation of a slab in our DFT code (112 atoms): 67 s on 16 vCPUs (AMD EPYC).", "rev-vdW-DF2 single point on a slab in our DFT code, with a search for lower electronic states, 3 runs (112 to 140 atoms): 44 to 496 s each on 16 vCPUs (AMD EPYC, Intel Xeon).", "r²SCAN+rVV10 single point on a slab in our DFT code, with a search for lower electronic states, 2 runs (112 to 140 atoms): 171 to 207 s each on 16 vCPUs (AMD EPYC).", "optB88-vdW single point on a slab in our DFT code, with a search for lower electronic states, 2 runs (112 to 140 atoms): 58 to 79 s each on 16 vCPUs (AMD EPYC, Intel Xeon).", "RPBE single point on a slab in our DFT code, with a search for lower electronic states, 2 runs (112 to 140 atoms): 41 to 45 s each on 16 vCPUs (AMD EPYC).", "searches for saddles and their ends with a learned potential, and not DFT (140 atoms): 8 s on one shared H100.", "rev-vdW-DF2 force constants of an adsorbate by finite differences in our DFT code, 5 runs (140 atoms): 802 to 1,842 s each on 16 vCPUs (AMD EPYC, Intel Xeon)."]}